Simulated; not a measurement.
{"formula": "MnPd", "space_group": "P4/mmm", "property": "altermagnetism and spin splitting", "method": {"name": "r²SCAN", "program": "dft", "known_error": "Its classing of a given order agreed with a second analysis for all 137 antiferromagnets in our tests, so it is as sure as the calculated order and structure."}, "notes": ["In the calculated order, spins are opposed in all of the Mn–Mn pairs at 2.85 Å and in none at 3.63 Å. The real crystal's pattern can be another.", "The remaining notes are on the crystal's structure and ground state.", "r²SCAN can give a metal moments that are too large, or that the real one lacks, and can choose the wrong order.", "r²SCAN's large moments on Mn made several metals' volumes over 5% too large in our tests."], "values": {"is_altermagnet": false, "largest_spin_moment_within_a_sphere_μB": 4.12}, "measured": ["Measured on MnPd (CuAuI type, P4/mmm): ordered moment 4.4 μB (for Mn, 298 K, neutron diffraction)."], "structure": {"cell": {"a": 2.847, "c": 3.626}, "sites": [["Mn", "1a", 0, 0, 0], ["Pd", "1d", 0.5, 0.5, 0.5]], "relaxed_in": "r²SCAN", "starting_structure": "a measured one from the Crystallography Open Database"}, "ground_state": {"method": "r²SCAN", "program": "dft", "energy_above_hull_meV_per_atom": 0, "magnetic_order": "antiferromagnetic"}, "notes_on_the_results": {"notes": ["It isn't an altermagnet, since a translation takes one spin's atoms to the other's, which makes the two spins' bands the same at every k-point. None of the orders that were searched is one."]}}